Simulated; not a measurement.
{"formula": "YP", "space_group": "Fm-3m", "property": "Bader charges", "method": {"name": "r²SCAN, with Bader's analysis of the density", "program": "our DFT code", "known_error": "In our tests on over 100 crystals, our DFT code's and VASP's mean charges of an element differed by 0.01 e in the median, and by about 0.3 e at most, in perchlorates, where our DFT code's match a calculation with all the electrons."}, "notes": ["A Bader charge is not an oxidation state: in a salt it's usually smaller, and in an alloy it also counts how the atoms share the space.", "Our own script averages the atoms' charges, and gives any maximum of the density on a bond between two like atoms of a non-metal or metalloid to those atoms.", "Electrons between the atoms, as in an electride, count as an atom's unless the density has a maximum there."], "values": {"mean_charges_e": {"Y": 1.86, "P": -1.86}, "mean_basin_volumes_Å3": {"Y": 15.0, "P": 30.9}}, "structure": {"cell": {"a": 5.683}, "sites": [["Y", "4a", 0, 0, 0], ["P", "4b", 0.5, 0.5, 0.5]], "relaxed_in": "r²SCAN", "starting_structure": "a measured one from the Crystallography Open Database"}, "ground_state": {"method": "r²SCAN", "program": "our DFT code", "energy_above_hull_meV_per_atom": 0, "magnetic_order": "none"}, "run_times": {"this_property": ["Our DFT code, r²SCAN single point with Bader charges (2 atoms, 17×17×17 k-mesh): 2 s on 4 vCPUs (AMD EPYC)."]}}